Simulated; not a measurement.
{"formula": "Ag2Br3Cl", "space_group": "Pm", "property": "electric field gradients and quadrupole couplings", "method": {"name": "r²SCAN+rVV10", "program": "dft", "known_error": "In our tests on 74 crystals, none a known magnet or with a U, 83 quadrupole couplings lay typically 10% from the measured ones, but small ones can be far off, and in four salts with nearly degenerate d orbitals Fe's Mössbauer splittings were mostly 1.6 to 3 times too large."}, "notes": ["The gradients are for atoms at rest. Vzz is the tensor's principal value of largest size. A coupling is the size of eQVzz/h, for the isotope's tabulated quadrupole moment Q (Stone, IAEA, INDC(NDS)-0833, 2021). A site's number counts its element's sites in the structure's order.", "The gradients are those of the magnetic state, whose order, uneven filling of the orbitals or slight distortion can give a site a gradient or an asymmetry that the structure's symmetry forbids. Where it makes a site's atoms differ, the largest is given. An NQR line leaves out the hyperfine field of that order, which would split it.", "The remaining notes are on the crystal's structure and ground state.", "Without a U, r²SCAN+rVV10 can turn an insulating oxide or halide with moments into a metal.", "r²SCAN+rVV10 can give a metal moments that are too large, or that the real one lacks, and can choose the wrong order."], "structure": {"cell": {"a": 6.873, "b": 3.698, "c": 6.961, "beta": 116.49}, "sites": [["Ag", "1a", 0, 0, 0], ["Ag", "1b", 0.4908, 0.5, 0.4954], ["Br", "1a", 0.2324, 0, 0.5074], ["Br", "1a", 0.753, 0, 0.4914], ["Br", "1b", 0.7351, 0.5, 1.0018], ["Cl", "1b", 0.246, 0.5, 0.0053]], "relaxed_in": "r²SCAN+rVV10", "starting_structure": "a calculated one from the Open Quantum Materials Database"}, "values": {"sites": {"Ag1": {"Vzz_1e21_V_per_m2": -3.3, "asymmetry": 0.43}, "Ag2": {"Vzz_1e21_V_per_m2": -2.58, "asymmetry": 0.05}, "Br1": {"Vzz_1e21_V_per_m2": -31.8, "asymmetry": 0.06, "isotope": "79Br", "quadrupole_coupling_size_MHz": 237, "highest_NQR_line_MHz": 119}, "Br2": {"Vzz_1e21_V_per_m2": -31.5, "asymmetry": 0.06, "isotope": "79Br", "quadrupole_coupling_size_MHz": 235, "highest_NQR_line_MHz": 118}, "Br3": {"Vzz_1e21_V_per_m2": -30.8, "asymmetry": 0.1, "isotope": "79Br", "quadrupole_coupling_size_MHz": 230, "highest_NQR_line_MHz": 115}, "Cl": {"Vzz_1e21_V_per_m2": -12.1, "asymmetry": 0.01, "Vzz_axis": "at 89° to its shortest bond (to Ag)", "isotope": "35Cl", "quadrupole_coupling_size_MHz": 24.0, "highest_NQR_line_MHz": 12.0}}}, "ground_state": {"method": "r²SCAN+rVV10", "program": "dft", "energy_above_hull_meV_per_atom": 21, "magnetic_order": "antiferromagnetic"}, "notes_on_the_results": {"notes": ["By Löwdin's projections, Cl's p orbital along the axis of Vzz holds 1.96 electrons, and the two across it 1.76 each on average. These counts move charge from anions to cations, so they compare only between sites with like neighbours, and to about 0.03 electron. In our tests an imbalance of under 0.2 electron followed the gradient poorly.", "At Ag1, Ag2, Br1, Br2 and Br3, a coarser mesh of k-points may change the gradient by up to a quarter, or by 0.04 × 10²¹ V/m² where it is small."]}, "run_times": {"this_property": ["r²SCAN+rVV10 single point with electric field gradients, 2 runs (12 atoms, spin-polarised): 94 s (270 k-points) and 2.8 min (576 k-points) on 16 vCPUs (Intel Xeon).", "r²SCAN+rVV10 single point (12 atoms, 270 k-points, spin-polarised): 2.2 min on 16 vCPUs (Intel Xeon).", "Together these used 1.8 vCPU-hours."]}}